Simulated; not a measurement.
{"formula": "InSe", "space_group": "P6_3/mmc", "property": "point defect", "of": {"defect": "S on Se's site"}, "method": {"name": "r²SCAN+rVV10 supercell at one k-point, searched from several starting structures in PBEsol, corrected for its size, and set against HSE06's band edges", "program": "VASP 6.6.1, with our DFT code for the band edges and the permittivity, and pydefect 0.10.1 for the correction", "known_error": "This sort of defect wasn't checked systematically, but donors' levels deeper than 0.1 eV were 0.4 eV from measured ones on average, and anion vacancies' 0.6 eV; formation energies were 0.5 eV off for Schottky and Frenkel pairs, nearly all in halides, and a like calculation of neutral oxygen vacancies was 0.8 eV off."}, "notes": ["Charges from +2 to −2 were calculated, in a supercell of 56 atoms whose images lie 10.6 Å apart. There, at one mean-value k-point, away from Γ, VASP relaxed 13 defect structures with PBEsol, and then, with r²SCAN+rVV10, the best at each charge that the defect held. A relaxation stops, often at its first step in the second functional, once it is predicted to gain under 4 meV more in the first or 8 meV in the second, and that gain is counted. One that runs out of steps may have up to 50 meV left. The size correction (after Kumagai and Oba) uses a static permittivity of 7.4 to 10.5 by axis.", "An electron that might trap itself beside it wasn't sought. Only the nearest neighbours are listed, so longer bonds may be left out."], "caution": "The crystal's structure or ground state is in some doubt; see the notes after the results.", "values": {"host_band_gap_eV": 1.2, "stable_charges": [0], "transition_levels": [], "formation_energy_with_fermi_level_at_valence_band_top_eV": {"0": 0.06}, "formation_energy_with_fermi_level_in_mid_gap_eV": 0.06, "growth_for_these_energies": {"favours_the_defect": "most", "chemical_potentials_from_elements_at_0_K_eV": {"S": -1.41, "Se": -1.31}, "in_equilibrium_with": ["solid InS from the Materials Project"]}}, "structure": {"cell": {"a": 4.017, "c": 16.931}, "sites": [["In", "4f", "1/3", "2/3", 0.1677], ["Se", "4f", "1/3", "2/3", 0.5928]], "relaxed_in": "r²SCAN+rVV10", "starting_structure": "a calculated one from the Materials Project"}, "ground_state": {"method": "r²SCAN+rVV10", "program": "our DFT code", "energy_above_hull_meV_per_atom": 0, "magnetic_order": "none"}, "notes_on_the_results": {"notes": ["Aligned by the mean electrostatic potential, HSE06's valence-band top lies 0.18 eV below r²SCAN+rVV10's, and its conduction-band bottom 0.17 eV above r²SCAN+rVV10's, whose gap is 0.84 eV with the supercell's settings. Unless it is said below, a deep level stays put while those edges move, so its depth changes by that edge's shift.", "The defect is neutral at every Fermi level, with no level in the gap.", "At a charge of 0, it has 3 In at 2.55 Å, where Se had 3 In at 2.64 Å.", "The remaining notes are on the crystal's structure and ground state.", "At its size, the gap in r²SCAN+rVV10 is typically 20 to 40% too narrow, by our tests, and can be under half the real one."]}, "run_times": {"this_property": ["Our DFT code, r²SCAN single point, 2 runs (8 atoms): 5 s (72 k-points) and 9 s (243 k-points) on 4 vCPUs (Intel Xeon 6975P-C).", "Our DFT code, r²SCAN single point with band energies, 3 runs (8 atoms): from 6 s (98 k-points, bands at 4 k-points) to 9 s (128 k-points, bands at 78 k-points) on 4 vCPUs, summing to 23 s.", "Our DFT code, HSE06 single point (8 atoms, 98 k-points): 26 s on 16 vCPUs (AMD EPYC).", "Our DFT code, r²SCAN DFPT Γ-point phonons, permittivity and Born charges with their ground state (8 atoms, 128 k-points, 128-point k-mesh for the density and further k-points of its own for the field's response): 24 s on 16 vCPUs (AMD EPYC).", "pydefect, finite-size charge corrections, 12 runs: 2 to 3 s each on 4 vCPUs (AMD EPYC), summing to 31 s.", "Its runs, timed or not, include those on the perfect crystal, and any on an element, but not those behind its hull of competing phases."]}}